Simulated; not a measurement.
{"formula": "Ag2RhBr6", "space_group": "P-31m", "property": "magnetic ground state among collinear orders", "method": {"name": "r²SCAN+rVV10", "program": "dft", "known_error": "On oxides and halides that come out as metals without a U in our tests, it told rightly whether a magnet has a net moment or is an antiferromagnet in 25 of 44, and gave moments to 32 of 38 that have no magnetic order. Its competing phases and elements may have used any of our builds. Put on one zero, their energies agreed within 0.13 meV per atom in nine of ten, but about one magnetic run in fifty ended in another state."}, "notes": ["The moments are spins alone, and a site's is that within a sphere whose radius is about 0.4 of its atom's shortest bond.", "Without a U, r²SCAN+rVV10 can turn an insulating oxide or halide with moments into a metal.", "r²SCAN+rVV10 can give a metal moments that are too large, or that the real one lacks, and can choose the wrong order."], "caution": "Some of these results are doubtful; see the notes after them.", "values": {"magnetic_order": "ferromagnetic", "kind_of_order_is_decided_in_this_method": false, "net_moment_μB_per_formula_unit": 0.89, "magnetisation_T": 0.043, "site_moments_μB": {"Ag": 0.13, "Rh": 0.08, "Br": 0.07}, "spin_polarisation_at_fermi_level_percent": -43, "list_of_orders": [{"order": "parallel spins", "energy_meV_per_magnetic_atom": 0}, {"order": "no moments", "energy_meV_per_magnetic_atom": 0.8}]}, "structure": {"cell": {"a": 6.761, "c": 6.028}, "sites": [["Ag", "2c", "1/3", "2/3", 0], ["Rh", "1a", 0, 0, 0], ["Br", "6k", 0.2984, 0, 0.2417]], "relaxed_in": "r²SCAN+rVV10", "starting_structure": "a calculated one, made by putting other elements into a structure from the Materials Project or the Crystallography Open Database and relaxing it with the learned potential PET-OMat"}, "ground_state": {"method": "r²SCAN+rVV10", "program": "dft", "energy_above_hull_meV_per_atom": 26}, "notes_on_the_results": {"notes": ["By their coarse meshes of k-points, the list's energies can be several meV off.", "The polarisation is averaged over about 0.1 eV, and is negative since it favours the minority spin.", "The magnetic order is undecided, since the lowest states are too close to rank with confidence. One of them has no moments, and the values are for another.", "This is the lowest state found from seven collinear starts. The list's distances and energies, per Ag or Rh atom, are from rougher runs with fewer k-points, on the structure relaxed from parallel spins. With the two compared states relaxed and with the full k-points, the best other state lies 1.7 meV per Ag or Rh atom higher.", "The majority spin has a gap of 1.36 eV, with the Fermi level within 0.05 eV of its lower edge."]}}